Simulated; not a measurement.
{"series": "abstraction by a radical, as the reaction changes (crystal: 4H-SiC; face: (000-1); cover of the other sites: H; at a surface C atom)", "what_changes": "the reaction", "about": "These values are gathered from the members' own records, and the series may have further members that aren't given here. A pair of members is compared in the methods that have both. The methods disagree on it if two put it in opposite orders, each by more than any stated margin, and it's otherwise too close to tell if one is within that margin. Signs are counted likewise. A percentage is null where the mean size is within the margin. Agreement between methods doesn't show that they're right.", "quantities": [{"quantity": "the barrier from the lowest earlier minimum on the surface to the saddle, in eV", "methods_and_checks": ["Plane-wave PAW DFT on slabs in the DFT code, with no zero-point terms. A learned potential proposed the structures, r²SCAN+rVV10 converged them, and any other method is a single point on those. This sort of step missed our check against measurements. Against 3 measured activation energies for an H atom to take hydrogen from silicon or diamond, with zero-point terms added and the lowest of our mechanisms for each, r²SCAN+rVV10 was off by 0.15 eV on average (131% of their mean size), and too low in each. Most of that error is diamond's, as silicon has almost no barrier. RPBE has no dispersion term, so can put a state that dispersion binds, as it does a large adsorbed molecule, far too high. The methods' agreement is therefore also counted without it. A value “on a cluster” is a hybrid's on the slab, corrected to the named method on a cluster that is cut from it, and so isn't independent of that hybrid's."], "members": [{"member": "CH₃(g) + H* → CH₄(g)", "r²SCAN+rVV10": 0.3, "CCSD(T) on a cluster": 0.46, "HSE06-D3(BJ)": 0.31, "rev-vdW-DF2": 0.17, "RPBE": 0.34, "ωB97M-V": 0.47}, {"member": "H(g) + H* → H₂(g)", "r²SCAN+rVV10": 0.07, "CCSD(T) on a cluster": 0.26, "HSE06-D3(BJ)": 0.13, "rev-vdW-DF2": 0.0, "RPBE": 0.03}]}, {"quantity": "the largest rise on the whole way from the reactants to the products, any desorption included, in eV", "methods_and_checks": ["Plane-wave PAW DFT on slabs in the DFT code, with no zero-point terms. A learned potential proposed the structures, r²SCAN+rVV10 converged them, and any other method is a single point on those. This sort of step missed our check against measurements. Against 3 measured activation energies for an H atom to take hydrogen from silicon or diamond, with zero-point terms added and the lowest of our mechanisms for each, r²SCAN+rVV10 was off by 0.15 eV on average (131% of their mean size), and too low in each. Most of that error is diamond's, as silicon has almost no barrier. RPBE has no dispersion term, so can put a state that dispersion binds, as it does a large adsorbed molecule, far too high. The methods' agreement is therefore also counted without it. A value “on a cluster” is a hybrid's on the slab, corrected to the named method on a cluster that is cut from it, and so isn't independent of that hybrid's."], "members": [{"member": "CH₃(g) + H* → CH₄(g)", "r²SCAN+rVV10": 0.3, "CCSD(T) on a cluster": 0.46, "HSE06-D3(BJ)": 0.31, "rev-vdW-DF2": 0.17, "RPBE": 0.38, "ωB97M-V": 0.47}, {"member": "H(g) + H* → H₂(g)", "r²SCAN+rVV10": 0.07, "CCSD(T) on a cluster": 0.3, "HSE06-D3(BJ)": 0.15, "rev-vdW-DF2": 0.08, "RPBE": 0.11, "ωB97M-V": 0.31}], "agreement": {"margin": 0.03, "all methods but CCSD(T) on a cluster and RPBE": {"on_each_member's_sign": {"agree": 2, "disagree": 0}, "on_each_pair's_order": {"agree": 1, "disagree": 0}}, "all methods": {"on_each_member's_sign": {"agree": 2, "disagree": 0}, "on_each_pair's_order": {"agree": 1, "disagree": 0}}, "HSE06-D3(BJ) against r²SCAN+rVV10": {"on_each_member's_sign": {"agree": 2, "disagree": 0}, "on_each_pair's_order": {"agree": 1, "disagree": 0}, "mean_difference": 0.045, "mean_absolute_difference_as_percent_of_the_mean_size": 24.3, "mean_absolute_difference_in_changes_between_members_as_percent_of_their_mean_size": 30.4}, "rev-vdW-DF2 against r²SCAN+rVV10": {"on_each_member's_sign": {"agree": 2, "disagree": 0}, "on_each_pair's_order": {"agree": 1, "disagree": 0}, "mean_difference": -0.06, "mean_absolute_difference_as_percent_of_the_mean_size": 37.8, "mean_absolute_difference_in_changes_between_members_as_percent_of_their_mean_size": 60.9}, "ωB97M-V against r²SCAN+rVV10": {"on_each_member's_sign": {"agree": 2, "disagree": 0}, "on_each_pair's_order": {"agree": 1, "disagree": 0}, "mean_difference": 0.205, "mean_absolute_difference_as_percent_of_the_mean_size": 110.8, "mean_absolute_difference_in_changes_between_members_as_percent_of_their_mean_size": 30.4}, "CCSD(T) on a cluster against r²SCAN+rVV10": {"on_each_member's_sign": {"agree": 2, "disagree": 0}, "on_each_pair's_order": {"agree": 1, "disagree": 0}, "mean_difference": 0.195, "mean_absolute_difference_as_percent_of_the_mean_size": 105.4, "mean_absolute_difference_in_changes_between_members_as_percent_of_their_mean_size": 30.4}, "RPBE against r²SCAN+rVV10": {"on_each_member's_sign": {"agree": 2, "disagree": 0}, "on_each_pair's_order": {"agree": 1, "disagree": 0}, "mean_difference": 0.06, "mean_absolute_difference_as_percent_of_the_mean_size": 32.4, "mean_absolute_difference_in_changes_between_members_as_percent_of_their_mean_size": 17.4}}}, {"quantity": "the saddle's energy from the gas, in eV", "methods_and_checks": ["Plane-wave PAW DFT on slabs in the DFT code, with no zero-point terms. A learned potential proposed the structures, r²SCAN+rVV10 converged them, and any other method is a single point on those. This sort of step missed our check against measurements. Against 3 measured activation energies for an H atom to take hydrogen from silicon or diamond, with zero-point terms added and the lowest of our mechanisms for each, r²SCAN+rVV10 was off by 0.15 eV on average (131% of their mean size), and too low in each. Most of that error is diamond's, as silicon has almost no barrier. RPBE has no dispersion term, so can put a state that dispersion binds, as it does a large adsorbed molecule, far too high. The methods' agreement is therefore also counted without it. A value “on a cluster” is a hybrid's on the slab, corrected to the named method on a cluster that is cut from it, and so isn't independent of that hybrid's."], "members": [{"member": "CH₃(g) + H* → CH₄(g)", "r²SCAN+rVV10": 0.2, "CCSD(T) on a cluster": 0.35, "HSE06-D3(BJ)": 0.17, "rev-vdW-DF2": 0.05, "RPBE": 0.38, "ωB97M-V": 0.35}, {"member": "H(g) + H* → H₂(g)", "r²SCAN+rVV10": -0.01, "CCSD(T) on a cluster": 0.3, "HSE06-D3(BJ)": 0.15, "rev-vdW-DF2": -0.1, "RPBE": 0.11, "ωB97M-V": 0.31}], "agreement": {"margin": 0.03, "all methods but CCSD(T) on a cluster and RPBE": {"on_each_member's_sign": {"agree": 1, "disagree": 1}, "on_each_pair's_order": {"agree": 0, "disagree": 0, "too_close_to_tell": 1}}, "all methods": {"on_each_member's_sign": {"agree": 1, "disagree": 1}, "on_each_pair's_order": {"agree": 0, "disagree": 0, "too_close_to_tell": 1}}, "HSE06-D3(BJ) against r²SCAN+rVV10": {"on_each_member's_sign": {"agree": 1, "disagree": 0, "too_close_to_tell": 1}, "on_each_pair's_order": {"agree": 0, "disagree": 0, "too_close_to_tell": 1}, "mean_difference": 0.065, "mean_absolute_difference_as_percent_of_the_mean_size": 90.5, "mean_absolute_difference_in_changes_between_members_as_percent_of_their_mean_size": 90.5}, "rev-vdW-DF2 against r²SCAN+rVV10": {"on_each_member's_sign": {"agree": 1, "disagree": 0, "too_close_to_tell": 1}, "on_each_pair's_order": {"agree": 1, "disagree": 0}, "mean_difference": -0.12, "mean_absolute_difference_as_percent_of_the_mean_size": 114.3, "mean_absolute_difference_in_changes_between_members_as_percent_of_their_mean_size": 28.6}, "ωB97M-V against r²SCAN+rVV10": {"on_each_member's_sign": {"agree": 1, "disagree": 0, "too_close_to_tell": 1}, "on_each_pair's_order": {"agree": 1, "disagree": 0}, "mean_difference": 0.235, "mean_absolute_difference_as_percent_of_the_mean_size": 223.8, "mean_absolute_difference_in_changes_between_members_as_percent_of_their_mean_size": 81.0}, "CCSD(T) on a cluster against r²SCAN+rVV10": {"on_each_member's_sign": {"agree": 1, "disagree": 0, "too_close_to_tell": 1}, "on_each_pair's_order": {"agree": 1, "disagree": 0}, "mean_difference": 0.23, "mean_absolute_difference_as_percent_of_the_mean_size": 219.0, "mean_absolute_difference_in_changes_between_members_as_percent_of_their_mean_size": 76.2}, "RPBE against r²SCAN+rVV10": {"on_each_member's_sign": {"agree": 1, "disagree": 0, "too_close_to_tell": 1}, "on_each_pair's_order": {"agree": 1, "disagree": 0}, "mean_difference": 0.15, "mean_absolute_difference_as_percent_of_the_mean_size": 142.9, "mean_absolute_difference_in_changes_between_members_as_percent_of_their_mean_size": 28.6}}}, {"quantity": "the adsorption energy, in eV", "methods_and_checks": ["Plane-wave PAW DFT on slabs in the DFT code, with no zero-point terms. A learned potential proposed the structures, r²SCAN+rVV10 converged them, and any other method is a single point on those. This sort of step missed our check against measurements. Against 3 measured activation energies for an H atom to take hydrogen from silicon or diamond, with zero-point terms added and the lowest of our mechanisms for each, r²SCAN+rVV10 was off by 0.15 eV on average (131% of their mean size), and too low in each. Most of that error is diamond's, as silicon has almost no barrier. RPBE has no dispersion term, so can put a state that dispersion binds, as it does a large adsorbed molecule, far too high. The methods' agreement is therefore also counted without it. A value “on a cluster” is a hybrid's on the slab, corrected to the named method on a cluster that is cut from it, and so isn't independent of that hybrid's."], "members": [{"member": "CH₃(g) + H* → CH₄(g)", "r²SCAN+rVV10": -0.1, "CCSD(T) on a cluster": -0.11, "HSE06-D3(BJ)": -0.14, "rev-vdW-DF2": -0.12, "RPBE": 0.04, "ωB97M-V": -0.12}, {"member": "H(g) + H* → H₂(g)", "r²SCAN+rVV10": -0.08, "CCSD(T) on a cluster": 0.04, "HSE06-D3(BJ)": 0.01, "rev-vdW-DF2": -0.1, "RPBE": 0.08, "ωB97M-V": 0.09}], "agreement": {"margin": 0.03, "all methods but CCSD(T) on a cluster and RPBE": {"on_each_member's_sign": {"agree": 1, "disagree": 1}, "on_each_pair's_order": {"agree": 0, "disagree": 0, "too_close_to_tell": 1}}, "all methods": {"on_each_member's_sign": {"agree": 0, "disagree": 2}, "on_each_pair's_order": {"agree": 0, "disagree": 0, "too_close_to_tell": 1}}, "HSE06-D3(BJ) against r²SCAN+rVV10": {"on_each_member's_sign": {"agree": 1, "disagree": 0, "too_close_to_tell": 1}, "on_each_pair's_order": {"agree": 0, "disagree": 0, "too_close_to_tell": 1}, "mean_difference": 0.025, "mean_absolute_difference_as_percent_of_the_mean_size": 72.2, "mean_absolute_difference_in_changes_between_members_as_percent_of_their_mean_size": null}, "rev-vdW-DF2 against r²SCAN+rVV10": {"on_each_member's_sign": {"agree": 2, "disagree": 0}, "on_each_pair's_order": {"agree": 0, "disagree": 0, "too_close_to_tell": 1}, "mean_difference": -0.02, "mean_absolute_difference_as_percent_of_the_mean_size": 22.2, "mean_absolute_difference_in_changes_between_members_as_percent_of_their_mean_size": null}, "ωB97M-V against r²SCAN+rVV10": {"on_each_member's_sign": {"agree": 1, "disagree": 1}, "on_each_pair's_order": {"agree": 0, "disagree": 0, "too_close_to_tell": 1}, "mean_difference": 0.075, "mean_absolute_difference_as_percent_of_the_mean_size": 105.6, "mean_absolute_difference_in_changes_between_members_as_percent_of_their_mean_size": null}, "CCSD(T) on a cluster against r²SCAN+rVV10": {"on_each_member's_sign": {"agree": 1, "disagree": 1}, "on_each_pair's_order": {"agree": 0, "disagree": 0, "too_close_to_tell": 1}, "mean_difference": 0.055, "mean_absolute_difference_as_percent_of_the_mean_size": 72.2, "mean_absolute_difference_in_changes_between_members_as_percent_of_their_mean_size": null}, "RPBE against r²SCAN+rVV10": {"on_each_member's_sign": {"agree": 0, "disagree": 2}, "on_each_pair's_order": {"agree": 0, "disagree": 0, "too_close_to_tell": 1}, "mean_difference": 0.15, "mean_absolute_difference_as_percent_of_the_mean_size": 166.7, "mean_absolute_difference_in_changes_between_members_as_percent_of_their_mean_size": null}}}, {"quantity": "the reaction energy, in eV", "methods_and_checks": ["Plane-wave PAW DFT on slabs in the DFT code, with no zero-point terms. A learned potential proposed the structures, r²SCAN+rVV10 converged them, and any other method is a single point on those. This sort of step missed our check against measurements. Against 3 measured activation energies for an H atom to take hydrogen from silicon or diamond, with zero-point terms added and the lowest of our mechanisms for each, r²SCAN+rVV10 was off by 0.15 eV on average (131% of their mean size), and too low in each. Most of that error is diamond's, as silicon has almost no barrier. RPBE has no dispersion term, so can put a state that dispersion binds, as it does a large adsorbed molecule, far too high. The methods' agreement is therefore also counted without it. A value “on a cluster” is a hybrid's on the slab, corrected to the named method on a cluster that is cut from it, and so isn't independent of that hybrid's."], "members": [{"member": "CH₃(g) + H* → CH₄(g)", "r²SCAN+rVV10": -0.28, "CCSD(T) on a cluster": -0.19, "HSE06-D3(BJ)": -0.29, "rev-vdW-DF2": -0.37, "RPBE": -0.41, "ωB97M-V": -0.21}, {"member": "H(g) + H* → H₂(g)", "r²SCAN+rVV10": -0.27, "CCSD(T) on a cluster": -0.08, "HSE06-D3(BJ)": -0.07, "rev-vdW-DF2": -0.34, "RPBE": -0.33, "ωB97M-V": -0.04}], "agreement": {"margin": 0.03, "all methods but CCSD(T) on a cluster and RPBE": {"on_each_member's_sign": {"agree": 2, "disagree": 0}, "on_each_pair's_order": {"agree": 0, "disagree": 0, "too_close_to_tell": 1}}, "all methods": {"on_each_member's_sign": {"agree": 2, "disagree": 0}, "on_each_pair's_order": {"agree": 0, "disagree": 0, "too_close_to_tell": 1}}, "HSE06-D3(BJ) against r²SCAN+rVV10": {"on_each_member's_sign": {"agree": 2, "disagree": 0}, "on_each_pair's_order": {"agree": 0, "disagree": 0, "too_close_to_tell": 1}, "mean_difference": 0.095, "mean_absolute_difference_as_percent_of_the_mean_size": 38.2, "mean_absolute_difference_in_changes_between_members_as_percent_of_their_mean_size": null}, "rev-vdW-DF2 against r²SCAN+rVV10": {"on_each_member's_sign": {"agree": 2, "disagree": 0}, "on_each_pair's_order": {"agree": 0, "disagree": 0, "too_close_to_tell": 1}, "mean_difference": -0.08, "mean_absolute_difference_as_percent_of_the_mean_size": 29.1, "mean_absolute_difference_in_changes_between_members_as_percent_of_their_mean_size": null}, "ωB97M-V against r²SCAN+rVV10": {"on_each_member's_sign": {"agree": 2, "disagree": 0}, "on_each_pair's_order": {"agree": 0, "disagree": 0, "too_close_to_tell": 1}, "mean_difference": 0.15, "mean_absolute_difference_as_percent_of_the_mean_size": 54.5, "mean_absolute_difference_in_changes_between_members_as_percent_of_their_mean_size": null}, "CCSD(T) on a cluster against r²SCAN+rVV10": {"on_each_member's_sign": {"agree": 2, "disagree": 0}, "on_each_pair's_order": {"agree": 0, "disagree": 0, "too_close_to_tell": 1}, "mean_difference": 0.14, "mean_absolute_difference_as_percent_of_the_mean_size": 50.9, "mean_absolute_difference_in_changes_between_members_as_percent_of_their_mean_size": null}, "RPBE against r²SCAN+rVV10": {"on_each_member's_sign": {"agree": 2, "disagree": 0}, "on_each_pair's_order": {"agree": 0, "disagree": 0, "too_close_to_tell": 1}, "mean_difference": -0.095, "mean_absolute_difference_as_percent_of_the_mean_size": 34.5, "mean_absolute_difference_in_changes_between_members_as_percent_of_their_mean_size": null}}}]}